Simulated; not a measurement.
{"formula": "Li2PbCdF8", "space_group": "Cmmm", "property": "orbital make-up of the electronic states", "method": {"name": "r²SCAN, with Löwdin's projections of the states", "program": "our DFT code", "known_error": "In our tests on 61 crystals, our DFT code and VASP agreed within 0.05 eV on a centre and 1 point on a share nine times in ten, but another choice of orbitals often changes a share by 10 to 60% of itself, and typically moves a centre by 0.1 eV, or by 0.3 for an early metal's d and 0.7 for a metal's p."}, "notes": ["Our DFT code projects the states on free atoms' orbitals, made orthogonal by Löwdin's method, and our own script averages over energy, so counts and shares are approximate.", "A shell's centre is the mean energy of the middle 80% of its filled states, over all its element's atoms, and its marks are the means around their 10% and 90% points. Its count includes its share of the bonds, so a formally empty shell has one too.", "What a shell has below the lowest energy that is counted, as in the 2s bands of N, O and F, is left out, so its count can be short.", "In our tests against measurement (in arXiv:1505.05245 and arXiv:2007.11150), r²SCAN put the d states of Zn and Cd 1.6 to 3.2 eV too high.", "Energies are from the valence-band top, and states are counted down to −12 eV, or −17 for Pb 6s and Cd 4d. A shell may have gaps between its marks, so its centre is a mean and needn't be a level. Weight in a distant band can pull a mark far out, and the centre too.", "The shares of the highest filled and the lowest empty state are means over any states that are degenerate with them. Those within 0.3 eV can differ, since a flatter band nearby can outweigh that state.", "The rest of the states lies in shells that aren't named, such as most elements' outer s, or in no orbital, as between the atoms. Most metals' empty p shells aren't projected on, so their neighbours' counts and shares take in part of that weight.", "These states are calculated without spin–orbit coupling, which would split Pb 6p.", "The remaining notes are on the crystal's structure and ground state.", "The gap of a halide in r²SCAN is typically 25 to 35% too narrow, by our tests."], "structure": {"cell": {"a": 6.506, "b": 6.797, "c": 6.981}, "sites": [["Li", "4k", 0, 0, 0.2952], ["Pb", "2b", 0.5, 0, 0], ["Cd", "2c", 0.5, 0, 0.5], ["F", "4i", 0, 0.2014, 0], ["F", "4j", 0, 0.1887, 0.5], ["F", "8o", 0.291, 0, 0.2312]], "relaxed_in": "r²SCAN", "starting_structure": "a calculated one from the Alexandria database"}, "values": {"filled_shells": {"Pb 6s": {"electrons_per_atom": 0.8, "centre_eV": -7.09, "lower_mark_eV": -7.2, "upper_mark_eV": -6.7}, "Pb 6p": {"electrons_per_atom": 0.7, "centre_eV": -3.79, "lower_mark_eV": -4.8, "upper_mark_eV": -2.5}, "Cd 4d": {"electrons_per_atom": 9.9, "centre_eV": -5.03, "lower_mark_eV": -5.5, "upper_mark_eV": -2.5}, "F 2p": {"electrons_per_atom": 5.7, "centre_eV": -2.21, "lower_mark_eV": -4.3, "upper_mark_eV": -0.8}}, "shares_within_0.3_eV_of_the_valence_band_top_percent": {"F 2p": 78, "Cd 4d": 18, "the rest": 4}, "shares_within_0.3_eV_of_the_conduction_band_bottom_percent": {"Pb 6s": 41, "F 2p": 38, "the rest": 21}, "shares_of_the_highest_filled_state_percent": {"F 2p": 78, "Cd 4d": 18, "the rest": 4}, "shares_of_the_lowest_empty_state_percent": {"Pb 6s": 38, "F 2p": 34, "the rest": 27}}, "ground_state": {"method": "r²SCAN", "program": "our DFT code", "energy_above_hull_meV_per_atom": 73, "magnetic_order": "none"}, "run_times": {"this_property": ["Our DFT code, r²SCAN single point with density of states (12 atoms, 144 k-points, 1,152-point k-mesh for the density of states): 22 s on 16 vCPUs (Intel Xeon)."]}}